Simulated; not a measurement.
{"formula": "Li6MgBr8", "space_group": "Fm-3m", "property": "electronic permittivity and Born charges", "method": {"name": "HSE06 perturbation theory, with the ions held, on the structure from r²SCAN", "program": "dft", "known_error": "In our tests of HSE06 on 19 crystals without moments, the electronic permittivity was typically 2% from the measured one, and at worst 35% too low."}, "notes": ["The indices and the reflectance, at normal incidence, hold well below the gap and above the vibrations, and the polarisability is by Clausius and Mossotti's relation.", "Tensors have x along a and y in the plane of a and b, and a Born tensor is that of the atom at its site's listed position, with a row for each direction of the field. An element's sites are numbered in the structure's order.", "The structure's stability wasn't tested in HSE06.", "The remaining notes are on the crystal's structure and ground state.", "The gap of a halide in r²SCAN is typically 25 to 35% too narrow, by our tests."], "values": {"electronic_permittivity": 3.2, "refractive_index": 1.79, "principal_refractive_indices": [1.788, 1.788, 1.788], "birefringence": 0.0, "reflectance_below_the_gap": 0.08, "electronic_polarisability_Å3_per_formula_unit": 33.4, "electronic_permittivity_tensor": [[3.2, 0, 0], [0, 3.2, 0], [0, 0, 3.2]], "born_charges_e": [{"site": "Li", "mean": 1.25, "tensor": [[1.25, 0, 0], [0, 1.25, 0.16], [0, 0.16, 1.25]]}, {"site": "Mg", "mean": 2.06}, {"site": "Br1", "mean": -1.24}, {"site": "Br2", "mean": -1.18, "tensor": [[-1.08, 0, 0], [0, -1.22, 0], [0, 0, -1.22]]}]}, "structure": {"cell": {"a": 10.98}, "sites": [["Li", "24d", 0, 0.25, 0.25], ["Mg", "4a", 0, 0, 0], ["Br", "8c", 0.25, 0.25, 0.25], ["Br", "24e", 0.2433, 0, 0]], "relaxed_in": "r²SCAN", "starting_structure": "a calculated one from the Materials Project"}, "ground_state": {"method": "r²SCAN", "program": "dft", "energy_above_hull_meV_per_atom": 4, "magnetic_order": "none"}, "run_times": {"this_property": ["HSE06 single point (15 atoms, 2×2×2 k-mesh): 8 s on 16 vCPUs (Intel Xeon).", "HSE06 DFPT permittivity and Born charges with their ground state (15 atoms, 2×2×2 k-mesh, further k-points of its own for the field's response): 41 s on 16 vCPUs (Intel Xeon).", "Together these used 13 vCPU-minutes."]}}